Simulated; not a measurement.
{"material": "amorphous Zr₅₈Hf₁₅Sc₁₄Ta₁₃ oxide", "nominal_atomic_percent": {"Hf": 5.01, "O": 66.61, "Sc": 4.67, "Ta": 4.34, "Zr": 19.37}, "how_its_cells_were_made": "The learned potential PET-MAD-S 1.6 cooled 6 melts of about 99 atoms (starting temperature 3600 to 4100 K) at 78 to 90 K/ps, with its pressure corrected to DFT's, to 45% of their starting temperature, and then to 300 K in a few ps. VASP, in r²SCAN+rVV10 without spin, then relaxed each glass's atoms and volume at 0 K. Springs kept the hot anions from pairing. So fast a quench leaves more disorder than a real glass has, and the composition may really crystallise or unmix.", "cell": "Number 2 of 6. One cell's values scatter about the glass's.", "atoms_in_the_cell": {"Hf": 5, "O": 68, "Sc": 5, "Ta": 5, "Zr": 19}, "structure": {"method": "A learned potential's quench, last relaxed in r²SCAN+rVV10 by our DFT code.", "cubic_cell_side_angstrom": 10.818, "positions_angstrom": {"Hf": [[6.85, 6.35, 5.15], [1.98, 1.95, 5.33], [1.2, 5.31, 6.49], [5.45, 4.41, 7.35], [1.55, 1.09, 1.61]], "O": [[4.89, 10.58, 0.23], [4.72, 5.96, 8.23], [5.41, 6.5, 3.48], [6.49, 0.11, 8.59], [1.75, 10.8, 10.56], [9.76, 2.71, 3.56], [0.0, 5.6, 1.65], [2.6, 7.95, 8.8], [3.45, 1.38, 8.99], [1.67, 6.02, 10.6], [3.42, 2.08, 1.22], [3.3, 9.29, 4.95], [8.81, 3.38, 0.78], [4.91, 1.13, 3.44], [0.57, 8.39, 0.25], [5.97, 2.42, 6.06], [8.5, 9.93, 6.76], [7.17, 10.81, 1.57], [4.34, 3.88, 3.13], [8.54, 9.5, 10.36], [3.16, 7.47, 2.95], [1.16, 8.69, 6.25], [5.97, 2.92, 8.65], [5.92, 10.51, 6.03], [2.12, 5.0, 8.12], [0.53, 7.58, 3.13], [9.94, 9.21, 4.75], [7.02, 1.5, 10.69], [9.95, 0.87, 9.03], [3.64, 0.97, 5.74], [6.7, 8.36, 1.08], [3.75, 3.16, 7.2], [0.61, 0.51, 5.23], [5.89, 7.76, 6.23], [4.08, 9.89, 7.9], [2.68, 6.52, 5.71], [4.47, 5.87, 0.85], [1.24, 2.4, 7.19], [10.12, 5.32, 4.07], [7.05, 5.54, 9.75], [1.88, 10.34, 2.69], [10.19, 4.36, 6.76], [10.32, 0.65, 1.23], [0.03, 6.67, 7.45], [5.59, 9.26, 3.33], [8.34, 0.31, 3.69], [10.68, 9.05, 8.61], [8.94, 3.78, 9.07], [8.23, 7.69, 8.28], [8.73, 6.82, 5.98], [3.33, 4.03, 10.14], [9.77, 6.19, 9.82], [7.31, 4.94, 6.78], [9.05, 2.09, 6.27], [6.91, 2.41, 2.64], [1.79, 4.09, 4.93], [0.7, 3.23, 9.47], [1.69, 2.18, 3.36], [8.41, 6.23, 1.29], [2.4, 5.1, 2.37], [5.55, 3.45, 0.76], [3.49, 8.19, 0.41], [5.07, 4.93, 5.39], [7.9, 7.38, 3.69], [7.39, 4.5, 4.21], [9.33, 8.59, 2.0], [6.17, 8.6, 9.5], [0.72, 3.14, 1.23]], "Sc": [[1.17, 9.29, 4.27], [3.58, 6.25, 9.73], [8.84, 5.71, 7.84], [9.02, 3.9, 5.15], [3.04, 8.34, 6.76]], "Ta": [[2.51, 3.02, 8.69], [9.51, 6.78, 2.7], [3.77, 4.08, 1.22], [4.72, 10.43, 4.61], [6.81, 10.28, 10.43]], "Zr": [[7.83, 7.24, 10.38], [5.45, 1.46, 1.45], [10.49, 10.23, 10.28], [10.39, 4.37, 10.78], [9.39, 0.32, 5.34], [6.73, 9.02, 7.52], [5.87, 3.17, 4.24], [3.61, 5.73, 4.09], [4.93, 7.72, 1.92], [9.92, 8.37, 6.66], [10.1, 2.49, 7.99], [0.66, 7.31, 9.32], [3.37, 9.82, 9.82], [7.75, 9.31, 2.86], [0.64, 4.01, 3.06], [8.73, 1.75, 2.06], [7.15, 3.52, 10.18], [5.02, 1.21, 7.49], [1.69, 7.18, 1.52]]}}, "density": {"method": "The volume that VASP's r²SCAN+rVV10 gave after the learned potential's quench.", "known_error": "It was 4% from the measured density (root mean square) in 45 oxide glasses and dense films.", "g_per_cm3": 6.35}, "thermal_conductivity": {"method": "Calculated by the harmonic theory of Allen and Feldman, in r²SCAN+rVV10 without spin, by our plane-wave PAW DFT code. That relaxed the cell's atoms again at its volume, to 0.003 eV/Å, and found its force constants by perturbation theory, at 500 eV and Γ. They were interpolated to 4×4×4 wavevectors, with the long-ranged forces of the Born charges. A mode's diffusivity sums its couplings to the others by the heat flux, and we gave that sum's delta function a Gaussian's standard deviation of 1.1 meV, which is four spacings of the lower half of the modes. The modes have Bose–Einstein statistics, and the structure is frozen at every temperature. Anharmonicity, the long free paths of sound waves, any electrons' heat and a film's interfaces are left out.", "known_error": "It usually reads low, and it failed its check on films. For about 55 bulk oxide glasses at room temperature, it gave a median 0.8 of the measured value, and 0.65 to 1.1 for eight in ten. About a quarter of those were measured as diffusivities, which we multiplied by our own heat capacities. For 19 oxide and nitride films the median was 0.8 too, but that range was 0.5 to 1.6, and it predicted the changes between one laboratory's films no better than assuming none. In–Zn and In–Ga–Zn oxides read 0.45 to 0.75, and no oxide of Hf or Zr could be checked. Other temperatures are nearly unchecked, and the cold values can be much lower still, as Si₃N₄'s was at 100 K.", "at_300_k_w_per_m_k": 0.964, "along_x_y_and_z_at_300_k_w_per_m_k": [0.858, 0.975, 1.06], "by_temperature_w_per_m_k": {"100 K": 0.453, "150 K": 0.65, "200 K": 0.792, "250 K": 0.893, "300 K": 0.964, "400 K": 1.05, "500 K": 1.1, "600 K": 1.13}}, "dielectric_response": {"method": "Perturbation theory in r²SCAN+rVV10 by our DFT code, on a shifted 2×2×2 mesh, with the ions' part from the harmonic modes at Γ. One soft mode can dominate that part in a cell.", "known_error": "These weren't themselves checked against measurements. In 356 oxide cells both constants were a median 2% above those of a method in VASP, whose static constant erred by about 25% against measured oxides. That one was 1.6 to 1.8 times too high for five of nine films with much La or Zr, and only 0.4 to 0.6 of the four highest measured constants, those of Nb₂O₅, SrTa₂O₆, LaLuO₃ and a bismuth borate.", "electronic_dielectric_constant": 4.64, "static_dielectric_constant": 25.1, "mean_born_charges_e": {"Hf": 5.07, "O": -2.58, "Sc": 3.88, "Ta": 6.22, "Zr": 5.23}}, "run_times": ["r²SCAN+rVV10 relaxation, perturbation theory with a field and Allen–Feldman sums in our DFT code (102 atoms): 619 s on 16 vCPUs (AMD EPYC)."]}